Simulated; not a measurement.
{"formula": "Ta6VMn5", "space_group": "Cmmm", "property": "relaxed structure and formation energy", "method": {"name": "r²SCAN", "program": "our DFT code", "known_error": "On magnetic metals in our tests, it missed measured formation enthalpies by 0.08 eV per atom and volumes by 2% on average. Its competing phases and elements may have used any of our builds. Put on one zero, their energies agreed within 0.13 meV per atom in nine of ten, but about one magnetic run in fifty ended in another state."}, "notes": ["A learned potential took the relaxation's first steps, and DFT finished it. No distortion of lower symmetry was looked for, except any that an order of spins or orbitals brings, so the crystal may be unstable against one.", "The values with spin–orbit coupling rest on a further run, with no atom moved and the spins started along c. All the others leave it out. In our tests on six compounds, our DFT code and VASP differed by 0.01 eV per atom on average in the coupling's effect on the formation energy.", "The hull is built from a list of measured and predicted phases of these elements, in the same method. Most of those were relaxed by a learned potential and then loosely by DFT, which in a few left the potential's cell as it was.", "In our tests the cohesive energies of 22 transition metals missed by 0.4 eV per atom on average, and a compound carries its elements' errors in proportion.", "The states at the Fermi level are averaged over about 0.1 eV.", "A label such as Ta1 counts that element's sites, in the structure's order.", "The formation energy is relative to bcc Ta, bcc V and antiferromagnetic δ-Mn (lower in r²SCAN than its usual form).", "Our list of phases has no other structure of this formula, so none was compared.", "r²SCAN can give a metal moments that are too large, or that the real one lacks, and can choose the wrong order."], "structure": {"cell": {"a": 4.329, "b": 12.991, "c": 6.139}, "sites": [["Ta", "4k", 0, 0, 0.2534], ["Ta", "8n", 0, 0.3316, 0.252], ["V", "2b", 0.5, 0, 0], ["Mn", "2c", 0.5, 0, 0.5], ["Mn", "4i", 0, 0.1663, 0], ["Mn", "4j", 0, 0.1675, 0.5]], "relaxed_in": "r²SCAN", "before_relaxation": {"source": "a calculated one from the Alexandria database", "space_group": "Cmmm", "cell": {"a": 4.356, "b": 13.069, "c": 6.152}, "sites": [["Ta", "4k", 0, 0, 0.2524], ["Ta", "8n", 0, 0.332, 0.251], ["V", "2b", 0.5, 0, 0], ["Mn", "2c", 0.5, 0, 0.5], ["Mn", "4i", 0, 0.1666, 0], ["Mn", "4j", 0, 0.1677, 0.5]]}}, "values": {"formation_energy_eV_per_atom": -0.092, "energy_above_hull_meV_per_atom": 42, "cohesive_energy_eV_per_atom": 5.81, "band_gap_eV": 0.0, "states_at_fermi_level_per_eV_per_atom": 0.39, "unenhanced_sommerfeld_coefficient_mJ_per_K2_per_mol_of_atoms": 0.92, "density_g_per_cm3": 13.57, "volume_Å3_per_atom": 14.39, "magnetic_order": "ferromagnetic", "kind_of_order_is_decided_in_this_method": true, "net_moment_μB_per_formula_unit": 1.63, "formation_energy_with_spin_orbit_eV_per_atom": -0.106, "band_gap_with_spin_orbit_eV": 0.0, "states_at_fermi_level_with_spin_orbit_per_eV_per_atom": 0.41, "dimensions_of_bonding": 3, "is_polar": false, "nearest_neighbours_Å": {"Ta–Mn": 2.62, "Ta–V": 2.67}, "neighbours": {"Ta1": "6 Mn (2 at 2.64, 2 at 2.65 and 2 at 2.66 Å), 2 V at 2.67 Å and 6 Ta (1 at 3.03, 4 at 3.08 and 1 at 3.11 Å)", "Ta2": "7 Mn at 2.62 to 2.67 Å, 1 V at 2.68 Å and 6 Ta at 3.03 to 3.09 Å", "V": "8 Ta (4 at 2.67 and 4 at 2.68 Å) and 6 Mn (4 at 3.06 and 2 at 3.07 Å)", "Mn1": "8 Ta (4 at 2.64 and 4 at 2.67 Å), 4 Mn at 3.07 Å and 2 V at 3.07 Å", "Mn2": "8 Ta (2 at 2.65 and 6 at 2.66 Å), 2 V at 3.06 Å and 4 Mn at 3.07 Å", "Mn3": "8 Ta (2 at 2.62 and 6 at 2.65 Å) and 6 Mn (2 at 3.05 and 4 at 3.07 Å)"}, "lowest_mixture_of_other_formulas": [{"formula": "TaMn", "space_group": "Pm-3m", "share_of_atoms": 0.778, "formation_energy_eV_per_atom": -0.131, "structure_is_by_analogy": true}, {"formula": "Ta2V3Mn", "space_group": "R-3m", "share_of_atoms": 0.167, "formation_energy_eV_per_atom": -0.191, "structure_is_from": "the Materials Project"}, {"formula": "Ta", "space_group": "P-42_1m", "share_of_atoms": 0.056, "formation_energy_eV_per_atom": -0.01, "lies_below_the_elements_reference": true, "structure_is_from": "the Materials Project"}], "energy_above_that_mixture_meV_per_atom": 42}, "run_times": {"relaxation_and_ground_state": ["The learned potential PET-OMat, first guess at the structure, which DFT may not use (12 atoms): 8 s on 4 vCPUs (AMD EPYC).", "Our DFT code, r²SCAN single point, 16 runs (12 atoms): from 16 s (192 k-points, light settings) to 55 s (160 k-points, spin-polarised, light settings) on 4 vCPUs (AMD EPYC), summing to 9.8 min.", "Our DFT code, r²SCAN single point, 9 runs (spin-polarised): from 20 s (24 atoms, 96 k-points, light settings) to 47 s (24 atoms, 270 k-points) on 16 vCPUs (AMD EPYC), summing to 4.1 min.", "Our DFT code, r²SCAN relaxation, 5 runs (spin-polarised): from 25 s (12 atoms, 216 k-points, 4 steps) to 69 s (24 atoms, 270 k-points, 4 steps) on 16 vCPUs (AMD EPYC), summing to 3.7 min.", "Our DFT code, r²SCAN single point (24 atoms, 96 k-points, spin-polarised, light settings): 71 s on 16 vCPUs (AMD EPYC).", "Our DFT code, r²SCAN single point with band energies (12 atoms, 540 k-points, bands at 238 k-points, spin-polarised): 33 s on 16 vCPUs (AMD EPYC).", "Our DFT code, r²SCAN single point with density of states (12 atoms, 144 k-points, 1,152-point k-mesh for the density of states, spin-polarised): 24 s on 16 vCPUs (AMD EPYC).", "Our DFT code, r²SCAN+SOC single point with density of states (12 atoms, 144 k-points, 1,152-point k-mesh for the density of states): 74 s on 16 vCPUs (AMD EPYC).", "Together these used 3.6 vCPU-hours."]}}